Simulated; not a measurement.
{"title": "A matched pair for the selective deposition of Ru: Ru(acac)₃, with aniline as the inhibitor, on Cu(111) and on Si₃N₄", "precursor": "Ru(acac)₃ [tris(acetylacetonato)ruthenium]", "inhibitor": "aniline", "co-reactant": "H₂ [hydrogen]", "series": ["Selective deposition: each precursor, after aniline, on two surfaces. The first is bare Cu(111), and the second is amorphous Si₃N₄ with 4.3 NH₂ and 4.3 NH per nm²", "Selective deposition: Ru(acac)₃ [tris(acetylacetonato)ruthenium], after each inhibitor, on two surfaces. The first is bare Cu(111), and the second is amorphous Si₃N₄ with 4.3 NH₂ and 4.3 NH per nm²"], "method": "Plane-wave PAW DFT, on periodic slabs. Learned potentials quenched any glass and proposed the poses and paths, and r²SCAN+rVV10 refined the lowest, so it gives the structures, bond lengths and charges. The other functionals' energies are single points on those structures, with hybrids only where the slab has a gap. A lower pose or path may exist, and only a few sorts of first reaction were searched. On a layer those were up to three sorts at what is left of the surface, and one attack on the inhibitor.", "known_errors": "Such calculations failed our test of whether they predict a measured selectivity. A kinetic rule, which we fixed beforehand, turned their energies into a call of growth on one surface, on the other, or with no selectivity. It was right for 22 of 50 published cases (44%), where always saying “no selectivity” is right for 25. Of the 25 selective cases it got 6 and had 3 backwards, and it called 9 of the other 25 selective. Where all the functionals agreed it was right for 19 of 38. On 24 further cases it got 11, as does that same guess. This tests the slabs, the energies and that rule together, and says nothing of any one energy's accuracy. The simpler comparisons of rates that are given here weren't tested themselves, and neither they nor the methods' agreement should be read as a forecast of whether or where a film grows. Each surface is one small, ideal patch, which is taken to stay as it is. A rate is that of the most reactive site that was found, however scarce, so a face with few such sites can seem as reactive as one with many. Steps, grain boundaries, dirt, later reactions, the precursor's decomposition in the gas and the growth of nuclei are left out, so a ratio of first steps' rates isn't a film's selectivity. This method's transition states missed our check against measurements: r²SCAN+rVV10 put 18 of 19, mostly of small molecules on silicon and metals, lower against the gas than experiments do, and was off by 0.38 eV on average (76% of their mean size, or 3.7 decades in a rate at 250 °C), and rev-vdW-DF2 by 0.30 eV (59%). A second check judged r²SCAN+rVV10's mean errors by pass marks that we fixed beforehand. Its measurements are mostly of small molecules, and its desorptions mostly of weakly bound ones, near 200 K. The 55 free-energy barriers to desorption from metals were 22% off, mostly too high, which passes, but is no better than guessing one value for all (rev-vdW-DF2 was 30% off, mostly too low, and misses). Without Au and Ag r²SCAN+rVV10's error is 32%, which would miss. The 31 on bare oxides and graphite were 18% off, which passes (rev-vdW-DF2 was 29% off, and misses). The 20 prefactors of desorption were 1.5 decades off, mostly too high, which only just passes, but is no better than guessing one value for all. The 16 free-energy barriers to a first reaction on metals were 26% off, mostly too low, which misses (rev-vdW-DF2 was 26% off, mostly too low, and misses). The 14 free-energy barriers to a layer's decomposition on metals were 51% off, mostly too high, which misses, and is no better than guessing one value for all (rev-vdW-DF2 was 50% off, and misses). The worst was four times too high, in a perfect layer that left its fragments no free site, and 3 more layers gave no value. The 10 chances that a precursor reacts at a collision were 4.2 decades off, too high in 8, which misses, and is no better than guessing one value for all (rev-vdW-DF2 was 4.0 decades off, too high in 8, and misses). About half of those references are our estimates from the dose that saturates a face, whereas the calculation is for its best site. The 12 chances that H₂ or CH₄ reacts at a collision with a metal were 1.6 decades off, too high in 12, which passes (rev-vdW-DF2 was 1.0 decades off, too high in 10, and passes). The 43 full layers' densities were 27% off, which misses. On metals the outcome was right for 42 of 43 molecules that react on heating, and 18 of 27 that leave whole, which misses. Another 5 of its slowest cases hadn't ended. No rate was checked for a precursor of Mo, Ru or Hf, on a native oxide, or for any precursor on a layer. The Si₃N₄ slab isn't in its lowest form. The values here count from the slab as it was prepared, unless they say otherwise.", "definitions": "Energies are electronic ones, in eV, with no zero-point term. A binding energy, a top and a reaction energy count from the surface and the molecule apart, and are negative where they lie lower. A reaction's top is its highest saddle, or what stands in for one, and its products may lie higher still. Its barrier is that top above the whole molecule's bound state, as it's given. No barrier was searched between that state and the gas or a path's start, so the desorption barrier is taken as the binding's size. A reaction's values are those of the site where its path was followed, and its product may lie lower at another. A table of the fastest reaction's rates takes each method's own fastest at each temperature. But on a layer each reaction's way in from the gas was followed too, and gives the top where it's the harder step. A layer's loss counts from the intact layer, with any co-reactant apart. It's that of one of the better-held molecules, so a weaker one may go sooner, and the last ones later. A method that has no value for it is given r²SCAN+rVV10's in the fates. Those and the uptakes are a freshly dosed layer's, before any co-reactant. A star marks what is bound to the surface, and ·H a molecule or ligand that has taken up a hydrogen.", "rates": {"about": "Rates are by transition-state theory, from each named method's energies on r²SCAN+rVV10's structures, with a value for each temperature. The spread is the range of the methods' logarithms. rev-vdW-DF2 and optB88-vdW are close kin, so their agreement shows little. Gases are ideal, with their translation, rigid rotation, symmetry number and spin. Calculated vibrations are r²SCAN+rVV10's harmonic ones, of the whole molecule and of the surface's light atoms that it engages. A small imaginary one counts as real, and any under 50 cm⁻¹ is raised to that. Estimated vibrations come from a rule of ours, which turns a gas's rigid motions into soft vibrations and is fitted to calculated ones, so their prefactors are only typical ones. On 919 calculated states, most of them outside that fit, it misses the free energy's thermal part by 12% on average (about 13-fold in a rate at 280 °C), and by far more with bulky ligands, so it's shifted to match a like calculated state where there is one. For a bulky precursor that is bonded or reacting on an insulator's layer, that shift instead comes from fits of ours to how tightly its structure is held, made on about 4,000 calculated states. With each face left out in turn, they miss those states' thermal part by 5% on average (about threefold in a rate at 250 °C). They're less sure in the most crowded states, and at a top that is no saddle. On a conductor's layer the same fits are used, and are less sure, since they were made on insulators. They're corrected there by half of their mean miss on the clean face, for that precursor or else for others. Every site is taken to cover 0.2 nm², to match the calculated one, to ignore its neighbours and to trap each molecule that strikes it while it's empty. Desorption follows from that by detailed balance. “At once” marks a constant over kT/h, about 10¹³ s⁻¹, where this theory fails and no spread is given. A reaction's rate is how fast an unreacted site is converted for good, if that were its only reaction. A product can fall back until its by-product leaves, or until a further step uses it up, which is assumed to take a second. Only the time that a site spends unreacted is counted, so a rate can exceed that step's. A layer's group that leaves as a molecule counts as lost only once it's in the gas. An H atom that splits off an arriving molecule on a metal is assumed not to return. The rate includes the wait for a molecule, so it can't exceed the collisions, and methods that all reach that limit may still differ on the barrier. Tunnelling, other conformers and a weakly bound molecule's free gliding are left out, so the spread isn't the whole error. These are single steps on an ideal face, and not rates of growth.", "celsius": [150, 250, 350], "pressures_Pa": {"precursor": 10, "inhibitor": 100, "co-reactant": 100}}, "surfaces": {"Cu(111)": {"is": "bare Cu(111)", "work_function_eV": {"r²SCAN+rVV10": 4.94}}, "Si₃N₄": {"is": "amorphous Si₃N₄ with 4.3 NH₂ and 4.3 NH per nm²", "note": "This is one patch of 1.2 nm² of one glass, whose sites differ from each other and from other patches'. Its top has tetrahedra that share an edge, which may be unusually reactive.", "slab's_band_edges_from_the_vacuum_eV": {"r²SCAN+rVV10": {"highest_filled": -4.53, "lowest_empty": -0.76}, "HSE06-D3(BJ)": {"highest_filled": -5.15, "lowest_empty": -0.75}}}}, "precursor_on_the_clean_surfaces": {"Cu(111)": {"cell": "1.48 nm², 108 atoms before the gas, 3×3 k-points and 540 eV", "doubts": ["Some of these results are doubtful; see the notes after them."], "whole_molecule": {"held_by": "2 bonds between its O and the face's Cu and 2 bonds between its C and the face's Cu", "shortest_distances_Å": {"its O to the face's Cu": 2.13, "its C to the face's Cu": 2.32}, "its_most_stretched_bond": "Ru–O, by 4%", "bader_charge_of_the_bound_molecule_e": -0.54, "binding_energy_eV": {"r²SCAN+rVV10": -1.18, "rev-vdW-DF2": -0.52, "optB88-vdW": -0.76, "spread": "0.66 eV (56%)"}, "vibrations": "calculated", "desorption": {"log10_prefactor_per_second_at_250_C": 21.0, "log10_rate_constant_per_second": {"r²SCAN+rVV10": [9.8, 11.6], "rev-vdW-DF2": ["at once", "at once", "at once"], "optB88-vdW": [12.1, "at once", "at once"]}}}, "fastest_reaction_by_r²SCAN+rVV10_at_250_C": {"equation": "Ru(acac)₃ → C₁₅H₂₀O₆Ru* + H*, by C–H scission", "doubts": ["Some of these results are doubtful; see the notes after them."], "sort": "scission of one of its C–H bonds", "lengths_at_its_top_Å": {"C–H, parting": 1.59}, "bader_charge_of_the_gas's_atoms_at_its_end_e": -0.84, "reaction_energy_eV": {"r²SCAN+rVV10": -1.27, "rev-vdW-DF2": -0.46, "optB88-vdW": -0.66, "spread": "0.81 eV (64%)"}, "vibrations": "calculated", "log10_prefactor_per_second_at_250_C": 12.9, "notes_on_the_results": {"doubts": ["By r²SCAN+rVV10 at 250 °C its H could return within a second, so its rate holds only if that H is carried off."]}}, "other_reactions": [{"equation": "Ru(acac)₃ → Ru(acac)₂* + acac*", "r²SCAN+rVV10": {"reaction_energy_eV": -1.62}, "notes_on_the_results": {"doubts": ["At 250 °C its product mostly falls back."]}}], "notes_on_the_results": {"doubts": ["The lowest pose, at -2.17 eV in r²SCAN+rVV10, has one of the molecule's own bonds open. It isn't taken as the bound molecule, as a reaction's path opens such a bond on its way. That can be easy, and a molecule that settles in that pose is held more firmly, and may face higher barriers, than is given."]}}, "Si₃N₄": {"cell": "2.33 nm², 210 atoms before the gas, 1×1 k-points and 540 eV", "doubts": ["Some of these results are doubtful; see the notes after them."], "whole_molecule": {"held_by": "1 hydrogen bond between its O and the face's H", "shortest_distances_Å": {"its O to the face's H": 2.14}, "bader_charge_of_the_bound_molecule_e": -0.03, "binding_energy_eV": {"r²SCAN+rVV10": -1.18, "rev-vdW-DF2": -0.99, "optB88-vdW": -1.36, "HSE06-D3(BJ)": -1.31, "spread": "0.37 eV (31%)"}, "vibrations": "calculated", "desorption": {"log10_prefactor_per_second_at_250_C": 20.3, "log10_rate_constant_per_second": {"r²SCAN+rVV10": [7.5, 10.0, 11.6], "rev-vdW-DF2": [9.8, 11.8, "at once"], "optB88-vdW": [5.4, 8.3, 10.2], "HSE06-D3(BJ)": [5.9, 8.7, 10.5], "spread": [4.4, 3.5, null]}}}, "fastest_reaction_by_r²SCAN+rVV10_at_250_C": {"equation": "N–H* + Ru(acac)₃ → N–Ru(acac)₂* + Hacac", "sort": "exchange of its acac with the face's N–H", "lengths_at_its_top_Å": {"N–H, parting": 1.03, "H–O, forming": 1.74, "Ru–N, forming": 2.65}, "reaction_energy_with_the_by_product_in_the_gas_eV": {"r²SCAN+rVV10": 0.85, "rev-vdW-DF2": 0.79, "optB88-vdW": 0.59, "HSE06-D3(BJ)": 0.57, "spread": "0.28 eV (33%)"}, "the_same_with_the_product_settled_to_a_lower_form_which_the_rates_do_not_use_eV": {"r²SCAN+rVV10": 0.0, "rev-vdW-DF2": -0.03, "optB88-vdW": -0.18, "HSE06-D3(BJ)": -0.25, "spread": "0.25 eV"}, "desorption_barrier_of_the_by_product_eV": {"r²SCAN+rVV10": 1.43, "rev-vdW-DF2": 1.29, "optB88-vdW": 1.54, "HSE06-D3(BJ)": 1.27, "spread": "0.27 eV (19%)"}, "vibrations": "calculated", "log10_prefactor_per_second_at_250_C": 12.7}, "notes_on_the_results": {"doubts": ["D3's coefficients for Ru switch near these structures, by a step of about 0.13 eV for each such atom, so HSE06-D3(BJ)'s values are less sure."]}}}, "inhibitor_on_the_clean_surfaces": {"Cu(111)": {"cell": "0.88 nm², 64 atoms before the gas, 4×4 k-points and 510 eV", "whole_molecule": {"held_by": "1 bond between its N and the face's Cu", "shortest_distances_Å": {"its N to the face's Cu": 2.21}, "bader_charge_of_the_bound_molecule_e": 0.06, "binding_energy_eV": {"r²SCAN+rVV10": -1.18, "rev-vdW-DF2": -0.86, "optB88-vdW": -0.96, "spread": "0.32 eV (27%)"}, "vibrations": "calculated", "desorption": {"log10_prefactor_per_second_at_250_C": 17.2, "log10_rate_constant_per_second": {"r²SCAN+rVV10": [4.3, 6.8, 8.4], "rev-vdW-DF2": [8.1, 9.8, 11.0], "optB88-vdW": [6.9, 8.9, 10.2], "spread": [3.8, 3.0, 2.6]}}}, "fastest_reaction_by_r²SCAN+rVV10_at_250_C": {"equation": "aniline → NHPh* + H*, by N–H scission", "doubts": ["Some of these results are doubtful; see the notes after them."], "sort": "scission of its N–H bond", "lengths_at_its_top_Å": {"N–H, parting": 1.62}, "bader_charge_of_the_gas's_atoms_at_its_end_e": -0.78, "vibrations": "calculated", "log10_prefactor_per_second_at_250_C": 12.5, "notes_on_the_results": {"doubts": ["By r²SCAN+rVV10 at 250 °C its H could return within a second, so its rate holds only if that H is carried off.", "Its reaction energy is that of a lower form of the product, to which no way was calculated."]}}, "other_reactions": [{"equation": "aniline → C₆H₆N* + H*, by C–H scission"}]}, "Si₃N₄": {"whole_molecule": {"held_by": "1 hydrogen bond between its H and the face's N", "shortest_distances_Å": {"its H to the face's N": 2.11}, "bader_charge_of_the_bound_molecule_e": -0.02, "binding_energy_eV": {"r²SCAN+rVV10": -0.89, "rev-vdW-DF2": -0.82, "optB88-vdW": -0.97, "HSE06-D3(BJ)": -0.98, "ωB97M-V": -0.91, "spread": "0.16 eV (18%)"}, "vibrations": "calculated", "desorption": {"log10_prefactor_per_second_at_250_C": 17.1, "log10_rate_constant_per_second": {"r²SCAN+rVV10": [7.8, 9.6, 10.8], "rev-vdW-DF2": [8.7, 10.3, 11.4], "optB88-vdW": [6.8, 8.8, 10.1], "HSE06-D3(BJ)": [6.8, 8.8, 10.1], "ωB97M-V": [7.6, 9.4, 10.7], "spread": [1.9, 1.5, 1.3]}}}, "fastest_reaction_by_r²SCAN+rVV10_at_250_C": {"equation": "aniline → NHPh* + H*, by N–H scission, opening one of the face's Si–N bonds", "sort": "scission of its N–H bond", "lengths_at_its_top_Å": {"N–H, parting": 1.36, "N–Si, parting": 1.89, "H–N, forming": 1.26, "N–Si, forming": 2.05}, "bader_charge_of_the_gas's_atoms_at_its_end_e": -0.46, "vibrations": "calculated", "log10_prefactor_per_second_at_250_C": 11.9}, "other_reactions": [{"equation": "NH₂* + aniline → NHPh* + NH₃", "r²SCAN+rVV10": {"reaction_energy_with_the_by_product_in_the_gas_eV": -0.27}}]}}, "inhibitor_layers": {"Cu(111)": {"form": "a layer of C₆H₆N from aniline, held by N–Cu bonds (aniline → C₆H₆N* + ½ H₂)", "height_Å": 6.4, "bonds_to_the_face": {"N–Cu": {"for_each_molecule": 2.0, "mean_Å": 2.04}}, "share_of_the_face_hidden_from_above": 1.0, "widest_opening_from_above_Å": 0.1, "widest_opening_with_one_missing_Å": 1.8, "energy_of_adding_the_first_eV": {"r²SCAN+rVV10": -0.46, "rev-vdW-DF2": -0.1, "optB88-vdW": -0.18, "spread": "0.36 eV (78%)"}, "notes_on_the_results": {"doubts": ["At 200 °C, with the inhibitor at 100 Pa and what it gives off at 0.1 Pa, this layer's free energy is about 1.2 eV a cell above that of the clean face, by r²SCAN+rVV10 and a lone molecule's thermal terms. So it would fill only with more of the inhibitor, or less of that gas."]}}, "Si₃N₄": {"no_layer": "No layer was built, since by r²SCAN+rVV10 the whole molecule leaves within a second even at 100 °C, and no reaction that was found would leave a lasting product within an hour at 1 kPa and up to 400 °C."}}, "precursor_on_a_full_layer": {"Cu(111)": {"note": "These take the layer as given, though r²SCAN+rVV10 doesn't show it to stay at 350 °C.", "cell": "1.48 nm², with 212 atoms in the slab and its layer, 2×2 k-points and a cutoff of 540 eV", "not_searched": ["The products of scission of its Ru–acac bond didn't keep their bonds as DFT relaxed them."], "whole_molecule": {"held_by": "no bond or hydrogen bond, going by distances", "shortest_distances_Å": {"its C to an inhibitor's H": 2.62}, "height_of_its_Ru_above_the_undisturbed_layer's_highest_heavy_atom_Å": 4.5, "bader_charge_of_the_bound_molecule_e": -0.01, "binding_energy_eV": {"r²SCAN+rVV10": -0.64, "rev-vdW-DF2": -0.54, "optB88-vdW": -0.85, "spread": "0.31 eV (48%)"}, "vibrations": "estimated", "desorption": {"log10_rate_constant_per_second": {"r²SCAN+rVV10": ["at once", "at once", "at once"], "rev-vdW-DF2": ["at once", "at once", "at once"], "optB88-vdW": [10.8, 12.5, "at once"]}}}}}, "precursor_on_a_layer_with_one_molecule_missing": {"Cu(111)": {"note": "These take the layer as given, though r²SCAN+rVV10 doesn't show it to stay at 350 °C.", "cell": "1.48 nm², with 199 atoms in the slab and its layer, 2×2 k-points and a cutoff of 540 eV", "not_searched": ["The products of scission of its Ru–acac bond didn't keep their bonds as DFT relaxed them."], "whole_molecule": {"held_by": "no bond or hydrogen bond, going by distances", "shortest_distances_Å": {"its O to an inhibitor's H": 2.44}, "height_of_its_Ru_above_the_undisturbed_layer's_highest_heavy_atom_Å": 4.1, "bader_charge_of_the_bound_molecule_e": -0.02, "binding_energy_eV": {"r²SCAN+rVV10": -0.74, "rev-vdW-DF2": -0.64, "optB88-vdW": -0.99, "spread": "0.35 eV (47%)"}, "vibrations": "estimated", "desorption": {"log10_rate_constant_per_second": {"r²SCAN+rVV10": [12.1, "at once", "at once"], "rev-vdW-DF2": ["at once", "at once", "at once"], "optB88-vdW": [9.1, 11.1, 12.5]}}}, "other_reactions": [{"equation": "Ru(acac)₃ → C₁₅H₂₀O₆Ru* + H*, by C–H scission", "doubts": ["Some of these results are doubtful; see the notes after them."], "r²SCAN+rVV10": {"reaction_energy_eV": 0.43}, "notes_on_the_results": {"doubts": ["Its product is a neutral RuC₁₅H₂₀O₆ with no bond to the face or the layer, which could desorb. That wasn't calculated, so its rate isn't that of anything's staying, and leaves out any escape before that product falls back."]}}]}}, "comparison": {"about": "These are calculated steps on ideal slabs, and no forecast of whether or where a film grows, even where the methods agree. A rule that we built on such steps called 22 of 50 published cases of selective deposition rightly (44%), where always saying “no selectivity” gets 25. What follows comes from the same states as the rates above. The precursor's uptake is how often an empty site gains it for at least a second. Where the bound molecule stays that long, every collision is assumed to count, less any that a calculated saddle before that state turns back. Otherwise it's the collisions times the chance of its likeliest reaction that leaves its central atom there. It has a range where a product can fall back or carry that atom off, or where the whole molecule, if it ignored its neighbours, would fill most sites but leaves within a second, as the further step that uses that state up takes a second or no time. Where r²SCAN+rVV10 has a by-product leave within that second, its calculated exit is the further step, and gives no range. By our own criterion the inhibitor stays where a lone molecule takes the layer's form within 100 s at 100 Pa, and then can't return to the gas within a second. A form that loses an H to a metal, or an acidic one to a bare metallic nitride's N or a metal's adsorbed O (whose hop to the metal is assumed), stays instead unless it's over 0.2 eV uphill in free energy, with that H adsorbed or gone as H₂ at 0.1 Pa, and always where we lack the H's energy. The layer is then taken to be complete, unless heat removes one of its molecules, or takes one over the top of a scission on a metal (other than a β hydrogen's), within a second, which may only thin it, and the precursor then has no rate. Nor has it where a form that wouldn't last crosses such a top, or loses one of two fragments other than H, sooner than it returns to the gas. Otherwise, where no form stays the surface is taken to be clean, though a few molecules may still break there, and where only another form does, whose layer wasn't calculated, the precursor has no rate. A layer is full by our own cut-off on what a further molecule gains, and a missing molecule's site is as it was before the inhibitor came. Further bonds, cross-links and reactions of a molecule's leftover ligands are left out, and only a few sorts of loss were searched. A form that has given off a by-product is assumed not to return, though on a hydroxylated oxide it might, by taking a neighbouring OH's proton.", "the_inhibitor's_fate": {"Cu(111)": {"note": "These leave out its decomposition, which has no calculated rate.", "r²SCAN+rVV10": ["stays but may not fill its layer", "stays only if its by-product can't return", "doesn't stay"], "rev-vdW-DF2": ["doesn't stay", "doesn't stay", "doesn't stay"], "optB88-vdW": ["doesn't stay", "doesn't stay", "doesn't stay"]}, "Si₃N₄": {"r²SCAN+rVV10": ["reacts too slowly to stay", "reacts too slowly to stay", "reacts too slowly to stay"], "rev-vdW-DF2": ["reacts too slowly to stay", "reacts too slowly to stay", "reacts too slowly to stay"], "optB88-vdW": ["reacts too slowly to stay", "reacts too slowly to stay", "reacts too slowly to stay"], "HSE06-D3(BJ)": ["reacts too slowly to stay", "reacts too slowly to stay", "reacts too slowly to stay"], "ωB97M-V": ["reacts too slowly to stay", "reacts too slowly to stay", "reacts too slowly to stay"]}}, "log10_of_the_precursor's_uptake_on_Cu(111)_over_that_on_Si₃N₄": {"without the inhibitor": {"r²SCAN+rVV10": [14.0, "10.3 to 11.8", "8.6 to 9.8"], "rev-vdW-DF2": ["6.2 to 8.4", "4.6 to 6.6", "3.8 to 5.4"], "optB88-vdW": ["4.5 to 6.2", "1.5 to 4.8", "1.2 to 4.0"], "spread": [9.5, 8.8, 7.4]}}, "at_250_C": {"the inhibitor": "By r²SCAN+rVV10, on Cu(111) the inhibitor stays only if its by-product can't return, and on Si₃N₄ it reacts too slowly to stay. On Cu(111) the layer's form lasts only if the H that it loses is carried off. On Cu(111) the full layer's free energy is about 1.7 eV a cell above that of the clean face, with its by-product at 0.1 Pa, so it may not fill. On Cu(111) no rate is given for the layer's loss by heat or H₂. By rev-vdW-DF2 and optB88-vdW, on Cu(111) it doesn't stay.", "without the inhibitor": "By r²SCAN+rVV10, on Cu(111) the precursor is taken up by reacting (Ru(acac)₃ → C₁₅H₂₀O₆Ru* + H*, by C–H scission), at about 10^1 s⁻¹, or at about 10^3 s⁻¹ if the product of another path (Ru(acac)₃ → Ru(acac)₂* + acac*), which can fall back, is used up at once. On Cu(111) that holds only if the H that it loses doesn't return. On Si₃N₄ the precursor is taken up by reacting (N–H* + Ru(acac)₃ → N–Ru(acac)₂* + Hacac), at about 10^-9 s⁻¹. Its calculated uptake is at least tenfold faster on Cu(111) by all 3 methods."}}, "run_times": {"about": "Measured hours of all the calculations that this pair draws on, most of which other records share. A card is a GPU.", "programs": ["dft", "dft", "PET-MAD-S 1.6.0", "dft-python", "simple-dftd3 1.7"], "r²SCAN+rVV10": {"core_hours": 6664.22}, "rev-vdW-DF2": {"core_hours": 373.35}, "optB88-vdW": {"core_hours": 288.6}, "HSE06-D3(BJ)": {"core_hours": 90.32, "card_hours": 0.06}, "ωB97M-V": {"core_hours": 55.41, "card_hours": 0.08}, "searches, and other runs": {"core_hours": 1382.76, "card_hours": 0.28}}}